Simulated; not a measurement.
{"material": "ZrO2 with Sb on 12.5% of the cation sites and compensating vacancies on 3.12% of the O sites, stress-free", "series": ["ZrO2 with 4 X on cation sites and 2 anion vacancies, in a cell of 32 formula units, stress-free: the element X changes", "Fluorite oxides with 4 Sb on cation sites and 2 anion vacancies, in a cell of 32 formula units, stress-free: the host changes", "ZrO2 with 2n Sb on cation sites and n anion vacancies, in a cell of 32 formula units, stress-free: the number n changes"], "method": "Plane-wave PAW DFT in our DFT code, with static nuclei, in a neutral periodic cell of 32 formula units, Zr28Sb4O62. Structures were searched with the learned potential PET-MAD, which also proposed the steps, and relaxed on r²SCAN+rVV10's forces at the k-point (¼, ¼, ¼). Values in r²SCAN, PBEsol and LDA are each relaxed again in that functional, on its own lattice, and HSE06's are single points on the r²SCAN+rVV10 structures. Energies, gaps and charges are taken on four k-points that include Γ, after a search for lower electronic states, which also tries spin in the main method, and in the others if the gap is narrow. A gap is between the last filled and the first empty level there, a defect's included. The smooth cutoff is centred at 570 eV, or 510 eV in HSE06. The cell's edges are free and its angles held, but for the monoclinic phase's own. The polar phase's long axis is a, its polar and spacer layers alternate along b, and its polar axis is c. Space groups are those of the pure oxides. Each phase was tested for a plateau by relaxing its atoms further, towards 0.001 eV/Å, and then its cell if they moved, and any fall of over 0.5 meV per formula unit was kept. The cations are in one fixed quasi-random arrangement. Coordinations are Hoppe's effective ones, with their weighted bond lengths. PET-MAD tried each compensating vacancy or guest anion on each site in turn, separately in each stress-free phase. With several such vacancies that reaches only a few of their arrangements, so a phase's lowest one may lie several to tens of meV per formula unit under the one that is given. The search for the tetragonal phase leans against forms in which Hf and Zr lose their eighth bond, and of two searches for a sevenfold phase, one that keeps it whole is preferred to one that half collapses. Two cells' levels are lined up by the mean electrostatic potential at their O atoms. There is no vibrational, surface or interface energy.", "known_errors": ["The checks against measurements give mean differences, for r²SCAN+rVV10 unless another method is named. Our marks were set beforehand. A value's is in brackets, and changes between compositions or stresses have to be within 50% of their size, with 80% going the right way.", "The polar phase's lattice constants, against measured ones of HfO2 with Ce, Y or Zr and of ZrO2: 0.6% off on 16 values (mark 1%). This met our marks.", "The HSE06 gap, against a film of Hf0.5Zr0.5O2: 6% too high on 1 value (mark 10%). This met our marks.", "The tetragonal phase's energy over the monoclinic's at 0 K, against the heats of that change in hot HfO2 and ZrO2: 28% too high on 2 values (mark 30%); the change is 98% off. This missed our marks.", "Whether the dopants with which one lab found a high remanent polarisation (Y, La, Sr, Ba, Nd, Sm and Er) favour polar over monoclinic HfO2, at 6.25%, more than those with a low one (Al, Ga, In, Mg, Co and Ni): 42 of 42 pairs go the right way. This met our marks. The order within either group wasn't tested.", "Which way HfO2's phases move with more Y, Sr, Ba, Mg or Ce, against experiment: 5 of 6 go the right way. This met our marks. The wrong one is Mg's.", "Other dopants weren't checked, nor the effects of vacancies or strain.", "VASP's r²SCAN+rVV10 differs by 6% on 23 energies (of 36 meV per formula unit on average).", "In undoped crystals, on 33 energies (of 47 meV per formula unit on average), the differences from the RPA are 6% for r²SCAN+rVV10, 33% for r²SCAN, 13% for PBEsol, 35% for LDA and 50% for HSE06.", "A doped cell's stress-free phases are searched twice, the second time harder. So a lower form may remain.", "Another quasi-random arrangement of the dopants changed 84 energies between phases by 24% on average, and 28 meV per formula unit at most."], "doubts": ["Some of these results are doubtful; see the notes after them."], "energy_over_the_polar_phase_meV_per_formula_unit": {"monoclinic (P2₁/c)": {"r²SCAN+rVV10": -15.4, "r²SCAN": -29.6, "PBEsol": -28.1, "LDA": -16.6, "HSE06": -44.8, "methods_agree_on_the_sign": "yes"}, "antipolar orthorhombic (Pbca)": {"r²SCAN+rVV10": 17.7, "r²SCAN": 23.4, "PBEsol": 15.0, "LDA": 10.6, "HSE06": 26.0, "methods_agree_on_the_sign": "yes"}, "tetragonal (P4₂/nmc)": {"r²SCAN+rVV10": -26.9, "r²SCAN": -21.4, "PBEsol": -25.1, "LDA": -38.6, "HSE06": -21.1, "methods_agree_on_the_sign": "yes"}}, "lowest_of_these": {"r²SCAN+rVV10": "tetragonal", "r²SCAN": "monoclinic", "PBEsol": "monoclinic", "LDA": "tetragonal", "HSE06": "monoclinic"}, "r²SCAN+rVV10_over_the_polar_phase_in_two_other_quasi_random_arrangements_searched_once_meV_per_formula_unit": [{"monoclinic": -9.8, "antipolar": 13.0, "tetragonal": 2.6}, {"monoclinic": -42.0, "antipolar": -3.4, "tetragonal": -2.0}], "changes": {"from": "ZrO2, stress-free", "the monoclinic (P2₁/c) phase's energy over the polar phase's, in meV per formula unit": {"r²SCAN+rVV10": 18.8, "r²SCAN": 20.8, "PBEsol": 24.6, "LDA": 22.9, "HSE06": 17.9, "methods_agree_on_the_sign": "yes"}, "the antipolar orthorhombic (Pbca) phase's energy over the polar phase's, in meV per formula unit": {"r²SCAN+rVV10": 31.5, "r²SCAN": 33.4, "PBEsol": 26.2, "LDA": 23.8, "HSE06": 33.4, "methods_agree_on_the_sign": "yes"}, "the tetragonal (P4₂/nmc) phase's energy over the polar phase's, in meV per formula unit": {"r²SCAN+rVV10": -53.7, "r²SCAN": -51.8, "PBEsol": -51.1, "LDA": -48.7, "HSE06": -52.8, "methods_agree_on_the_sign": "yes"}, "the polar phase's gap, in eV": {"r²SCAN+rVV10": -1.83, "r²SCAN": -1.69, "PBEsol": -1.65, "LDA": -1.77, "HSE06": -2.21, "methods_agree_on_the_sign": "yes"}, "the polar phase's last filled and first empty levels, in eV": {"HSE06": [1.78, -0.43]}}, "phases": {"polar orthorhombic (Pca2₁)": {"search": "PET-MAD relaxed 227 starts, of which 199 kept this phase, and r²SCAN+rVV10 refined 12.", "r²SCAN+rVV10": {"a_b_c_A": [5.341, 5.091, 5.112], "volume_per_cation_site_A3": 34.75, "by_element": {"Sb": {"coordination": 4.6, "bond_A": 2.14, "bader_charge_e": 2.01}, "Zr": {"coordination": 6.4, "bond_A": 2.136, "bader_charge_e": 2.68}, "O": {"coordination": 3.2, "bond_A": 2.136, "bader_charge_e": -1.34}}, "mean_anion_shifts_from_fluorite_A": {"tetragonal_along_a": 0.386, "polar_along_c": 0.233, "antipolar_along_c": 0.272}, "rms_shift_from_the_pure_phase_A": 0.17}, "r²SCAN": {"a_b_c_A": [5.365, 5.105, 5.13]}, "PBEsol": {"a_b_c_A": [5.324, 5.083, 5.102]}, "LDA": {"a_b_c_A": [5.272, 5.047, 5.061]}, "gap_eV": {"r²SCAN+rVV10": 2.57, "r²SCAN": 2.71, "PBEsol": 2.22, "LDA": 2.13, "HSE06": 3.31}, "lowest_sites_found": [{"what": "anion vacancy", "bonded_sites": ["Sb", "Zr", "Zr"], "nearest_dopant_A": 2.0, "nearest_vacancy_A": 5.4}, {"what": "anion vacancy", "bonded_sites": ["Sb", "Sb", "Zr", "Zr"], "nearest_dopant_A": 2.1, "nearest_vacancy_A": 5.4}]}, "monoclinic (P2₁/c)": {"search": "PET-MAD relaxed 171 starts, of which 170 kept this phase, and r²SCAN+rVV10 refined 12.", "r²SCAN+rVV10": {"a_b_c_A": [5.401, 5.175, 5.192], "angles_deg": [90.0, 90.0, 98.6], "volume_per_cation_site_A3": 35.88, "by_element": {"Sb": {"coordination": 4.2, "bond_A": 2.096, "bader_charge_e": 1.99}, "Zr": {"coordination": 6.5, "bond_A": 2.134, "bader_charge_e": 2.68}, "O": {"coordination": 3.3, "bond_A": 2.135, "bader_charge_e": -1.34}}}, "r²SCAN": {"a_b_c_A": [5.419, 5.195, 5.202], "angles_deg": [90.0, 90.0, 98.6]}, "PBEsol": {"a_b_c_A": [5.381, 5.169, 5.196], "angles_deg": [90.0, 90.0, 99.0]}, "LDA": {"a_b_c_A": [5.328, 5.125, 5.165], "angles_deg": [90.0, 90.0, 99.0]}, "gap_eV": {"r²SCAN+rVV10": 2.25, "r²SCAN": 2.36, "PBEsol": 1.96, "LDA": 1.86, "HSE06": 2.92}, "last_filled_and_first_empty_levels'_shifts_from_the_polar_phase_eV": {"HSE06": [0.14, -0.25]}, "lowest_sites_found": [{"what": "anion vacancy", "bonded_sites": ["Sb", "Sb", "Zr", "Zr"], "nearest_dopant_A": 2.2, "nearest_vacancy_A": 2.7}, {"what": "anion vacancy", "bonded_sites": ["Sb", "Sb", "Zr", "Zr"], "nearest_dopant_A": 2.2, "nearest_vacancy_A": 2.7}]}, "antipolar orthorhombic (Pbca)": {"search": "PET-MAD relaxed 171 starts, of which 171 kept this phase, and r²SCAN+rVV10 refined 17.", "r²SCAN+rVV10": {"a_b_c_A": [5.272, 5.08, 5.136], "volume_per_cation_site_A3": 34.38, "by_element": {"Sb": {"coordination": 4.7, "bond_A": 2.154, "bader_charge_e": 2.01}, "Zr": {"coordination": 6.6, "bond_A": 2.145, "bader_charge_e": 2.68}, "O": {"coordination": 3.3, "bond_A": 2.146, "bader_charge_e": -1.34}}}, "r²SCAN": {"a_b_c_A": [5.283, 5.097, 5.152]}, "PBEsol": {"a_b_c_A": [5.26, 5.077, 5.124]}, "LDA": {"a_b_c_A": [5.219, 5.038, 5.083]}, "gap_eV": {"r²SCAN+rVV10": 2.35, "r²SCAN": 2.46, "PBEsol": 2.13, "LDA": 2.03, "HSE06": 3.07}, "last_filled_and_first_empty_levels'_shifts_from_the_polar_phase_eV": {"HSE06": [0.16, -0.07]}, "lowest_sites_found": [{"what": "anion vacancy", "bonded_sites": ["Sb", "Sb", "Zr", "Zr"], "nearest_dopant_A": 2.2, "nearest_vacancy_A": 2.6}, {"what": "anion vacancy", "bonded_sites": ["Sb", "Sb", "Zr", "Zr"], "nearest_dopant_A": 2.2, "nearest_vacancy_A": 2.6}]}, "tetragonal (P4₂/nmc)": {"search": "PET-MAD relaxed 179 starts, of which 178 kept this phase, and r²SCAN+rVV10 refined 18.", "r²SCAN+rVV10": {"a_b_c_A": [5.249, 5.131, 5.095], "volume_per_cation_site_A3": 34.31, "by_element": {"Sb": {"coordination": 4.0, "bond_A": 2.099, "bader_charge_e": 2.0}, "Zr": {"coordination": 6.5, "bond_A": 2.144, "bader_charge_e": 2.69}, "O": {"coordination": 3.2, "bond_A": 2.142, "bader_charge_e": -1.34}}, "rms_shift_from_the_pure_phase_A": 0.27, "share_of_Hf_and_Zr_with_eight_bonds_of_those_that_vacancies_allow": 0.62}, "r²SCAN": {"a_b_c_A": [5.273, 5.143, 5.107]}, "PBEsol": {"a_b_c_A": [5.225, 5.118, 5.088]}, "LDA": {"a_b_c_A": [5.164, 5.079, 5.051]}, "gap_eV": {"r²SCAN+rVV10": 3.01, "r²SCAN": 3.05, "PBEsol": 2.73, "LDA": 2.69, "HSE06": 3.79}, "last_filled_and_first_empty_levels'_shifts_from_the_polar_phase_eV": {"HSE06": [-0.01, 0.48]}, "lowest_sites_found": [{"what": "anion vacancy", "bonded_sites": ["Sb", "Zr", "Zr", "Zr"], "nearest_dopant_A": 2.1, "nearest_vacancy_A": 6.5}, {"what": "anion vacancy", "bonded_sites": ["Sb", "Sb", "Zr", "Zr"], "nearest_dopant_A": 2.1, "nearest_vacancy_A": 6.5}]}, "non-polar orthorhombic (Pbcn)": {"search": "PET-MAD relaxed 411 starts, of which 66 kept this phase, and r²SCAN+rVV10 refined 5.", "not_found": "In r²SCAN+rVV10 it relaxed to a structure nearer to the tetragonal phase. It ended 0.29 Å rms from the pure tetragonal phase, with 0 atoms over 0.7 Å from its sites, and 14% of the way to the antipolar phase. That end lies at -4.4 meV per formula unit from the polar phase."}}, "r²SCAN+rVV10_structure_of_the_polar_phase": {"cell_A": [[10.683, 0.0, 0.0], [0.0, 10.181, 0.0], [0.0, 0.0, 10.223]], "fractional_positions": {"Sb": "0.0124 0.9972 0.0062; 0.2262 0.5041 0.2560; 0.5272 0.5030 0.5155; 0.4810 0.7506 0.7418", "Zr": "0.0155 0.0128 0.4922; 0.9801 0.2447 0.2484; 0.9808 0.2381 0.7525; 0.0097 0.5101 0.0023; 0.0165 0.5034 0.5032; 0.9824 0.7406 0.2478; 0.9912 0.7513 0.7560; 0.2379 0.0202 0.2424; 0.2350 0.0095 0.7433; 0.2619 0.2372 0.9844; 0.2687 0.2406 0.4988; 0.2263 0.4932 0.7611; 0.2666 0.7405 0.9937; 0.2591 0.7551 0.4878; 0.5109 0.0064 0.0048; 0.5165 0.0057 0.5005; 0.5009 0.2430 0.2596; 0.4854 0.2386 0.7528; 0.5136 0.5137 0.9907; 0.4869 0.7420 0.2487; 0.7369 0.0055 0.2500; 0.7328 0.0089 0.7515; 0.7592 0.2420 0.0029; 0.7682 0.2396 0.5010; 0.7314 0.5137 0.2497; 0.7451 0.5034 0.7576; 0.7600 0.7415 0.9968; 0.7737 0.7436 0.5000", "O": "0.1441 0.1639 0.1287; 0.1132 0.1466 0.3703; 0.1367 0.1366 0.6148; 0.1345 0.1643 0.8547; 0.0510 0.4174 0.1862; 0.1803 0.4049 0.4311; 0.0655 0.4030 0.6813; 0.1781 0.4119 0.9437; 0.1371 0.6499 0.1249; 0.1073 0.6343 0.3712; 0.1738 0.6261 0.6192; 0.1095 0.6375 0.8730; 0.0688 0.9105 0.1757; 0.1785 0.9102 0.4093; 0.0722 0.9018 0.6606; 0.1797 0.8959 0.9043; 0.3873 0.1430 0.1255; 0.3666 0.1045 0.3729; 0.3882 0.1111 0.6238; 0.3659 0.0988 0.8755; 0.4283 0.3374 0.4201; 0.3213 0.3450 0.6736; 0.4226 0.3466 0.9243; 0.4002 0.6319 0.1050; 0.3431 0.6351 0.3522; 0.3585 0.6034 0.8638; 0.3259 0.8717 0.1479; 0.4326 0.8460 0.4240; 0.3188 0.8501 0.6598; 0.4342 0.8433 0.9084; 0.6362 0.1400 0.1287; 0.6189 0.1397 0.3787; 0.6381 0.1462 0.6282; 0.6052 0.1431 0.8822; 0.5524 0.4108 0.1720; 0.6702 0.4028 0.4242; 0.5721 0.4030 0.6871; 0.6789 0.4077 0.9295; 0.6385 0.6398 0.1209; 0.6177 0.6499 0.3683; 0.6740 0.6133 0.6105; 0.6187 0.6462 0.8699; 0.5682 0.9105 0.1790; 0.6848 0.9091 0.4323; 0.5679 0.9164 0.6802; 0.6801 0.9131 0.9323; 0.8787 0.1093 0.1284; 0.8652 0.1076 0.3753; 0.8873 0.1059 0.6226; 0.8473 0.1249 0.8651; 0.8080 0.3431 0.1815; 0.9289 0.3420 0.4275; 0.8231 0.3468 0.6683; 0.9290 0.3452 0.9278; 0.8826 0.6097 0.1257; 0.8627 0.6043 0.3760; 0.9148 0.6215 0.6259; 0.8647 0.6073 0.8768; 0.8170 0.8416 0.1774; 0.9349 0.8429 0.4216; 0.8178 0.8432 0.6830; 0.9277 0.8341 0.9335"}}, "notes_on_the_results": {"doubts": ["The cell that is listed as tetragonal is so only on average. It has distorted with the cell's own period, and only 62% of the Hf and Zr that could have eight bonds keep them. An undistorted tetragonal phase would lie higher."]}, "run_times": ["one phase's search with PET-MAD, and its r²SCAN+rVV10 relaxations in our DFT code, 20 runs (94 atoms): 641 to 5,737 s each on 8 vCPUs (AMD EPYC, Intel Xeon).", "tighter r²SCAN+rVV10 relaxations of the phases in our DFT code, 12 runs (94 atoms): 50 to 392 s each on 8 vCPUs (AMD EPYC, Intel Xeon).", "r²SCAN+rVV10 single points in our DFT code, with a search for lower electronic states and Bader charges (94 atoms): 3,202 s on 8 vCPUs (Intel Xeon).", "the phases, bands and saddle relaxed again in r²SCAN, in our DFT code, with steps from PET-MAD (94 atoms): 3,833 s on 8 vCPUs (Intel Xeon).", "tighter r²SCAN relaxations of the phases in our DFT code (94 atoms): 219 s on 8 vCPUs (AMD EPYC).", "r²SCAN single points in our DFT code, with a search for lower electronic states (94 atoms): 905 s on 8 vCPUs (Intel Xeon).", "the phases, bands and saddle relaxed again in PBEsol, in our DFT code, with steps from PET-MAD (94 atoms): 1,948 s on 8 vCPUs (Intel Xeon).", "tighter PBEsol relaxations of the phases in our DFT code (94 atoms): 138 s on 8 vCPUs (AMD EPYC).", "PBEsol single points in our DFT code, with a search for lower electronic states (94 atoms): 142 s on 8 vCPUs (AMD EPYC).", "the phases, bands and saddle relaxed again in LDA, in our DFT code, with steps from PET-MAD (94 atoms): 1,781 s on 8 vCPUs (Intel Xeon).", "tighter LDA relaxations of the phases in our DFT code (94 atoms): 127 s on 8 vCPUs (AMD EPYC).", "LDA single points in our DFT code, with a search for lower electronic states (94 atoms): 110 s on 8 vCPUs (AMD EPYC).", "HSE06 single points in our DFT code, with a search for lower electronic states (94 atoms): 1,943 s on 16 vCPUs (AMD EPYC).", "r²SCAN+rVV10 single points in our DFT code, with a search for lower electronic states, 2 runs (94 atoms): 139 to 145 s each on 16 vCPUs (Intel Xeon).", "HSE06 single points in our DFT code, with a search for lower electronic states (94 atoms): 13 s on one H100."]}